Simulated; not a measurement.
{"formula": "Li4Ba3Sb4", "space_group": "Immm", "property": "Mössbauer parameters", "of": {"nucleus": "121Sb"}, "method": {"name": "r²SCAN+rVV10", "program": "dft", "known_error": "In our tests its isomer shifts missed 16 measured ones by 0.5 mm/s on average, and its quadrupole couplings missed 83 measured ones of various elements, three of them Sb's, by 10% in the median."}, "notes": ["The parameters are for atoms at rest. Velocities are for the γ ray of 37.13 keV. The coupling is eQVzz, for the ground level's tabulated quadrupole moment Q of −543 mb (Stone, IAEA, INDC(NDS)-0833, 2021). A site's number counts its element's sites in the structure's order.", "The isomer shift is against InSb, from the density at the nucleus by a straight line that is fitted to the measured shifts of 16 sites. In our tests that line put InSb itself at +0.47 mm/s, and not at zero. How well it ranks similar crystals hasn't been tested.", "Spin–orbit coupling is left out, which can move the gradients at and beside Sb. In our tests it moved some heavy elements' by next to nothing, and Bi's in Bi₂Se₃ by over half."], "caution": "The crystal's structure or ground state is in some doubt; see the notes after the results.", "structure": {"cell": {"a": 5.006, "b": 7.627, "c": 16.466}, "sites": [["Li", "8l", 0, 0.3065, 0.3246], ["Ba", "2a", 0, 0, 0], ["Ba", "4j", 0.5, 0, 0.3677], ["Sb", "4h", 0, 0.1854, 0.5], ["Sb", "4i", 0, 0, 0.2131]], "relaxed_in": "r²SCAN+rVV10", "starting_structure": "a calculated one from the Materials Project"}, "values": {"sites": {"Sb1": {"isomer_shift_mm_per_s": 0.72, "quadrupole_coupling_mm_per_s": -18.73, "Vzz_1e21_V_per_m2": 42.7, "asymmetry": 0.22, "Vzz_axis": "along b (towards a neighbouring Sb)"}, "Sb2": {"isomer_shift_mm_per_s": 1.56, "quadrupole_coupling_mm_per_s": 3.39, "Vzz_1e21_V_per_m2": -7.72, "asymmetry": 0.7, "Vzz_axis": "along c"}}, "mean_isomer_shift_mm_per_s": 1.14}, "ground_state": {"method": "r²SCAN+rVV10", "program": "dft", "energy_above_hull_meV_per_atom": 0, "magnetic_order": "none"}, "notes_on_the_results": {"notes": ["By Löwdin's projections, Sb1's valence shell holds 1.54 s and 3.84 p electrons, of which the p orbital along the axis of Vzz holds 0.95 electrons, and the two across it 1.44 each on average; Sb2's valence shell holds 1.57 s and 4.38 p electrons, of which the p orbital along the axis of Vzz holds 1.46 electrons, and the two across it 1.46 each on average. These counts move charge from anions to cations, so they compare only between sites with like neighbours, and to about 0.03 electron. In our tests such counts followed large changes of a gradient, but not always those of about 10%. In a few test crystals an s electron was worth about −19 mm/s of shift, and a p electron +1.", "The remaining notes are on the crystal's structure and ground state.", "The ground state's bands, in r²SCAN+rVV10, touch or overlap only slightly, and that functional can close a real gap."]}, "run_times": {"this_property": ["r²SCAN+rVV10 single point with electric field gradients, 2 runs (11 atoms): 14 s (320 k-points) and 20 s (648 k-points) on 16 vCPUs (AMD EPYC).", "r²SCAN+rVV10 single point (11 atoms, 320 k-points): 13 s on 16 vCPUs (AMD EPYC).", "Together these used 13 vCPU-minutes."]}}